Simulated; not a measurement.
{"formula": "Ni5In3", "space_group": "Cmmm", "property": "magnetic moments under pressure", "method": {"name": "r²SCAN, from cells of slightly less and more volume with the shape and atoms relaxed, at 0 K", "program": "dft", "known_error": "In our tests of r²SCAN on three strongly magnetic metals, the net moment's fall with pressure was within 12% of the measured one in two of them, but three times too small in YFe₂, and in 29 crystals whose d ln m/d ln V was 1 or more, another meta-GGA found no magnetic order in half, and typically differed by a factor of two in the rest."}, "caution": "The crystal's structure or ground state is in some doubt; see the notes after the results.", "values": {"log_moment_slope_with_log_volume": null, "hydrostatic_bulk_modulus_GPa": 150}, "structure": {"cell": {"a": 6.963, "b": 8.003, "c": 3.993}, "sites": [["Ni", "2a", 0, 0, 0], ["Ni", "4e", 0.25, 0.25, 0], ["Ni", "4h", 0.2678, 0, 0.5], ["In", "2b", 0.5, 0, 0], ["In", "4j", 0, 0.2196, 0.5]], "relaxed_in": "r²SCAN", "starting_structure": "a calculated one from the Alexandria database"}, "ground_state": {"method": "r²SCAN", "program": "dft", "energy_above_hull_meV_per_atom": 105, "magnetic_order": "ferromagnetic", "kind_of_order_is_decided_in_this_method": false}, "notes_on_the_results": {"notes": ["With 2% less and more volume (steps of 0.02 in ln V), and the shape and atoms relaxed, in the same magnetic order, the pressure changes by +3.14 and −2.85 GPa, which is a bulk modulus of 150 GPa. Each 1% of volume changes a by 0.31%, b by 0.35% and c by 0.33%.", "The moments are too weak for a slope, at 0.034 μB per atom. From the squeezed cell to the stretched one, the integral of the spin density's size is 0.019, 0.034 and 0.045 μB per atom.", "The remaining notes are on the crystal's structure and ground state.", "DFT often gives a metal weak moments that the real one lacks, so this one's may not be real."]}, "run_times": {"this_property": ["r²SCAN relaxation in a fixed cell, 9 runs (8 atoms, 792 k-points, spin-polarised): from 13 s (1 step) to 50 s (3 steps) on 16 vCPUs, summing to 5.2 min."]}}